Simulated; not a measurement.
{"formula": "CaAl2P2", "space_group": "P6_3/mmc", "property": "Bader charges", "method": {"name": "r²SCAN, with Bader's analysis of the density", "program": "our DFT code", "known_error": "In our tests on over 100 crystals, our DFT code's and VASP's mean charges of an element differed by 0.01 e in the median, and by about 0.3 e at most, in perchlorates, where our DFT code's match a calculation with all the electrons."}, "notes": ["A Bader charge is not an oxidation state: in a salt it's usually smaller, and in an alloy it also counts how the atoms share the space.", "Our own script averages the atoms' charges, and gives any maximum of the density on a bond between two like atoms of a non-metal or metalloid to those atoms."], "caution": "Some of these results are doubtful; see the notes after them.", "values": {"mean_charges_e": {"Ca": 1.43, "Al": null, "P": -2.21}, "mean_basin_volumes_Å3": {"Ca": 13.4, "Al": 9.8, "P": 33.9}, "electrons_outside_the_atoms_per_formula_unit": null}, "structure": {"cell": {"a": 3.833, "c": 16.77}, "sites": [["Ca", "2a", 0, 0, 0], ["Al", "4f", "1/3", "2/3", 0.1729], ["P", "4f", "1/3", "2/3", 0.6132]], "relaxed_in": "r²SCAN", "starting_structure": "a calculated one, made by putting other elements into a structure from the Materials Project or the Crystallography Open Database and relaxing it with the learned potential PET-OMat"}, "ground_state": {"method": "r²SCAN", "program": "our DFT code", "energy_above_hull_meV_per_atom": 25, "magnetic_order": "none"}, "notes_on_the_results": {"notes": ["The density has maxima away from the nuclei, whose 0.65 electrons per formula unit belong to no atom.", "Some are so faint that a small change of the density could remove them. Al has +1.82 e with them and about +1.49 without, so its charge is not settled.", "The basins leave out 5% of the cell, where the density is under 0.001 electrons per bohr³ or belongs to no atom.", "The remaining notes are on the crystal's structure and ground state.", "At its size, the gap in r²SCAN is typically 20 to 40% too narrow, by our tests, and can be under half the real one."]}, "run_times": {"this_property": ["Our DFT code, r²SCAN single point with Bader charges (10 atoms, 300 k-points): 16 s on 4 vCPUs (AMD EPYC)."]}}